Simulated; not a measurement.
{"formula": "Cs2KPdF6", "space_group": "I4/mmm", "property": "relaxed structure and formation energy", "method": {"name": "r²SCAN", "program": "dft", "known_error": "On oxides and halides in our tests, it missed measured formation enthalpies by 0.07 eV per atom and volumes by 1% on average. Its competing phases and elements may have used any of our builds. Put on one zero, their energies agreed within 0.13 meV per atom in nine of ten, but about one magnetic run in fifty ended in another state."}, "notes": ["A learned potential took the relaxation's first steps, and DFT finished it. No distortion of lower symmetry was looked for, except any that an order of spins or orbitals brings, so the crystal may be unstable against one.", "The hull is built from a list of measured and predicted phases of these elements, in the same method. Most of those were relaxed by a learned potential and then loosely by DFT, which in a few left the potential's cell as it was.", "In our tests the cohesive energies of 22 transition metals missed by 0.4 eV per atom on average, and a compound carries its elements' errors in proportion.", "A label such as F1 counts that element's sites, in the structure's order.", "The formation energy is relative to bcc Cs, bcc K, fcc Pd (ferromagnetic in r²SCAN, unlike the real metal; the moments lower that metal by about 10 meV per Pd atom) and F₂ molecules.", "The relaxed crystal is itself among the listed phases, one from the Materials Project.", "Its gap is called direct or indirect in the zone of the magnetic cell, which is twice as large as the crystal's primitive cell and folds its bands.", "r²SCAN can choose the wrong magnetic order, or give one to a crystal that really has none."], "caution": "Some of these results are doubtful; see the notes after them.", "structure": {"cell": {"a": 6.364, "c": 9.437}, "sites": [["Cs", "4d", 0, 0.5, 0.25], ["K", "2a", 0, 0, 0], ["Pd", "2b", 0, 0, 0.5], ["F", "4e", 0, 0, 0.2684], ["F", "8h", 0.2816, 0.2816, 0]], "relaxed_in": "r²SCAN", "before_relaxation": {"source": "a calculated one from the Materials Project", "space_group": "I4/mmm", "cell": {"a": 6.496, "c": 9.617}, "sites": [["Cs", "4d", 0, 0.5, 0.25], ["K", "2a", 0, 0, 0], ["Pd", "2b", 0, 0, 0.5], ["F", "4e", 0, 0, 0.2684], ["F", "8h", 0.2823, 0.2823, 0]]}}, "values": {"formation_energy_eV_per_atom": -2.499, "energy_above_hull_meV_per_atom": 0, "cohesive_energy_eV_per_atom": 3.66, "band_gap_eV": 1.15, "gap_is_direct": false, "least_direct_gap_eV": 1.16, "density_g_per_cm3": 4.56, "volume_Å3_per_atom": 19.11, "magnetic_order": "antiferromagnetic", "kind_of_order_is_decided_in_this_method": true, "net_moment_μB_per_formula_unit": 0.0, "dimensions_of_bonding": 3, "is_polar": false, "nearest_neighbours_Å": {"Pd–F": 1.97, "K–F": 2.53, "Cs–F": 3.19}, "neighbours": {"Cs": "12 F (4 at 3.19 and 8 at 3.27 Å) [CsF₁₂ cuboctahedron]", "K": "6 F at 2.53 Å [KF₆ octahedron]", "Pd": "6 F (4 at 1.97 and 2 at 2.19 Å)", "F1": "1 Pd at 2.19 Å, 1 K at 2.53 Å and 4 Cs at 3.19 Å", "F2": "1 Pd at 1.97 Å, 1 K at 2.53 Å and 4 Cs at 3.27 Å"}, "shortest_distances_of_other_pairs_Å": {"Cs–K": 3.96, "Cs–Pd": 3.96}, "lowest_mixture_of_other_formulas": [{"formula": "Cs2PdF5", "space_group": "P4/mmm", "share_of_atoms": 0.8, "formation_energy_eV_per_atom": -2.377, "structure_is_from": "Alexandria"}, {"formula": "KF", "space_group": "Fm-3m", "share_of_atoms": 0.2, "formation_energy_eV_per_atom": -2.929, "structure_is_from": "the Materials Project"}], "energy_above_that_mixture_meV_per_atom": -12}, "notes_on_the_results": {"notes": ["The lowest orders that were compared lie within 1 meV per magnetic atom of each other, so in this method the crystal would order only below about 10 K, if at all, unless other pairs of spins couple more strongly.", "Learned potentials relaxed some other structures of this formula and put them higher, and DFT didn't calculate them, so one may still be lower. The nearest is in space group Fm-3m, and is estimated to lie about 20 meV per atom higher.", "Without a U, the gap in r²SCAN of a compound with moments on an open d shell can be several times too narrow."]}, "run_times": {"relaxation_and_ground_state": ["r²SCAN single point, 10 runs: from 4 s (10 atoms, 3×3×3 k-mesh, light settings) to 17 s (10 atoms, 200 k-points, spin-polarised) on 4 vCPUs, summing to 1.8 min.", "r²SCAN single point (20 atoms, 108 k-points, spin-polarised): 34 s on 16 vCPUs (Intel Xeon).", "r²SCAN relaxation (10 atoms, 75 k-points, spin-polarised, 5 steps): 14 s on 4 vCPUs (AMD EPYC).", "r²SCAN single point with band energies, 3 runs (20 atoms, 108 k-points, spin-polarised): from 12 s (bands at 15 k-points) to 28 s (bands at 42 k-points) on 16 vCPUs (AMD EPYC), summing to 66 s.", "Together these used 35 vCPU-minutes."]}}